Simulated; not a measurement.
{"formula": "CuNb3O8", "space_group": "P2_1/c", "property": "each d shell's own U and V, and the gap and moments with them", "method": {"name": "linear response for U and V in r²SCAN, starting from the crystal as relaxed in r²SCAN", "program": "dft", "settings": {"element": "Nb"}, "run_in": "r²SCAN+U+V", "as_run": ["The DFT code calculated U and V by linear response in r²SCAN, without spin and with no atom moved, and repeated that until they were self-consistent."], "by_quantity": ["band gap: r²SCAN with its own U and V"], "in_general": "U, the repulsion within a d shell, and V, that with the ligands' p shells, come from their occupations' response to shifted levels, self-consistently in r²SCAN, on the ground state's structure and magnetic order. A U belongs to its functional and orbitals, here the 2+ ions'. Gaps missed measured ones by 0.4 eV on average in chlorides, bromides and chalcogenides, and 1 in oxides. MnF₂'s is over 3 eV too narrow. The DFT code calculates the states, their responses and each U and V. Our own scripts take means, gaps and orbitals' shares from its outputs, and the middle of any V that it gives only as a range.", "caveats": ["U and V are calculated, but the orbitals on which they act were chosen here partly for giving gaps nearer to some measured ones, perhaps including this crystal's."]}, "notes": ["The DFT code calculated U and V by linear response in r²SCAN, without spin and with no atom moved, and repeated that until they were self-consistent.", "The d shell is full on Cu, which gets no U, since a full shell barely responds."], "structure": {"cell": {"a": 7.523, "b": 5.047, "c": 15.314, "beta": 107.35}, "sites": [["Cu", "4e", 0.2409, 0.244, 0.0801], ["Nb", "4e", 0.0164, 0.7448, 0.1645], ["Nb", "4e", 0.2478, 0.7494, 0.4242], ["Nb", "4e", 0.4911, 0.2378, 0.3324], ["O", "4e", 0.0032, 0.0692, 0.0987], ["O", "4e", 0.0849, 0.581, 0.7844], ["O", "4e", 0.1475, 0.0734, 0.4527], ["O", "4e", 0.2349, 0.6025, 0.1549], ["O", "4e", 0.2782, 0.0781, 0.8452], ["O", "4e", 0.3507, 0.6028, 0.5387], ["O", "4e", 0.416, 0.0724, 0.2182], ["O", "4e", 0.4585, 0.5737, 0.8995]], "relaxed_in": "r²SCAN", "starting_structure": "a calculated one from the Materials Project"}, "values": {"mean_U_by_linear_response_in_r²SCAN_in_eV": 4.49, "mean_V_to_the_ligands_by_linear_response_in_r²SCAN_in_eV": 1.26, "band_gap_by_r²SCAN+U+V_in_eV": 1.23, "band_gap_by_r²SCAN+U_with_its_own_U_and_no_V_in_eV": 1.07, "largest_moment_of_an_atom_by_r²SCAN+U+V_in_μB": 0}, "notes_on_the_results": {"notes": ["U: Nb1 4.47, Nb2 4.50 and Nb3 4.51 eV. V: Nb–O 1.34 eV at 1.84 Å and 1.01 eV at 2.35 Å, with 1.05 to 1.45 eV at lengths between.", "Raising the d levels of one Nb atom drives electrons out of its shell at 0.391 per eV with the potential held, and at 0.161 once the other electrons have responded, on average over the Nb atoms. U is roughly the difference of those two rates' reciprocals.", "Occupations of the natural d orbitals, out of 1: Nb1, 2.70 electrons, 0.32 × 2, 0.24 × 2, 0.22 of each spin; Nb2, 2.70 electrons, 0.32 × 2, 0.24 × 2, 0.22 of each spin; Nb3, 2.64 electrons, 0.32 × 2, 0.24 × 2, 0.20 of each spin.", "Band gap: U and V give 1.23 eV, the same U alone gives 1.07 eV, and plain r²SCAN gives 0.84 eV.", "Within 0.3 eV of the k-mesh's band edges, the valence band is 84% Cu d, 8% O p and 7% Nb d, and the conduction band 86% Nb d and 9% O p. Here d is counted on the 2+ ions' orbitals."]}, "run_times": {"this_calculation": ["r²SCAN+U+V self-consistent Hubbard parameters by DFPT with ground states and bands (48 atoms, 8 k-points, 2-point q-mesh): 37 min on 60 vCPUs (AMD EPYC)."]}}